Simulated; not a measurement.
{"subject": "Segregation of F to the coincidence interface of Cu(111) with Ti(0001)", "series": ["Guests at the coincidence interface of Cu(111) with Ti(0001), in which the guest changes", "F at the interfaces of Cu (fcc), in which the other material or the faces that meet changes"], "method": "Plane-wave PAW r²SCAN, at a cutoff of 570 eV, with no spin–orbit coupling, zero-point energy or entropy. The periodic cell has 120 sites and one guest for every 0.66 nm² of the interface, 8.8 Å from its images. Its size is fixed, and its second interface, whose atoms are held, is 14.7 Å away across the Cu. The learned potential PET-MAD proposed forms at the interface from 47 starts. r²SCAN relaxed 6 of those forms, mostly the likeliest to be lowest. The perfect crystal, in a cell of 108 sites, was searched likewise. The starts had the guest both on sites and in holes, and an atom that it replaces goes to the perfect crystal. A guest beside a vacancy wasn't tried, and a large one may lie lower there. Nor was it tried on the sites of the Ti or inside that, where it may lie lower. Relaxations ran to 0.015 eV/Å, looser than the program's default, on 6 k-points with a Gaussian smearing of 0.25 eV. Each energy is a single point on 35 k-points, at a smearing of 0.15 eV, with a search for lower electronic states, extrapolated to no smearing. In those the program solves a few k-points and interpolates to the rest, which isn't its default, and the search's trials take a coarser mesh. The other cells' meshes are about as dense. The other methods are such single points on r²SCAN's lowest structures, scaled to their own volume of Cu: PBEsol (510 eV, lengths × 0.9964) and RPBE (510 eV, lengths × 1.0269). Neighbours are an element's atoms up to 1.25 times as far as its nearest. A Bader charge is left out where the program warned that the basins are ill-defined. A segregation energy is a form's energy less that of the guest's lowest form in the perfect crystal, so a negative one means that the interface binds it. Whether the guest would dissolve or precipitate isn't tested.", "known_errors": "In our tests on 6 cases at interfaces, twice the area moved the lowest segregation energy by 0.04 eV on average (8% of the mean size, and at most 0.11 eV), and the change in the work of separation by 0.07 eV on average (8% of the mean size, and at most 0.18 eV). Harder searches on other potentials found a form over 0.05 eV lower, in the bulk or at the interface, in none of 20 random cases, and on the faces in 4 of 20. None of those tests had a compound wire or SiO2. ", "lab_check": "Too few measurements could be compared to pass or fail our segregation energies at interfaces. Against the only one, a loosely measured enthalpy at Al's interface with Al₂O₃, r²SCAN bound the guest too weakly, by 57% of the measured size.", "clean_interface": {"method": "r²SCAN", "surface_cells_of_wire_and_partner": [4, 3], "angle_between_their_shortest_lattice_vectors_deg": 30.0, "wire_strain_percent": 0, "partner_principal_strains_percent": [-0.6, -0.6], "wire_thickness_A": 14.7, "partner_thickness_A": 9.2, "wire_atoms_in_a_full_layer": 12, "wire_atoms_added_at_the_interface": 0, "wires_outer_layers": [{"atoms": 12, "spacing_from_the_partners_first_layer_A": 2.27}], "pairs_across_the_interface": {"Cu-Ti": {"shortest_A": 2.49, "within_3.5_A": {"pairs_per_nm2": 54.2, "mean_A": 2.88}}}, "work_of_separation_J_m2": 3.37, "work_of_parting_one_layer_within_the_wire_J_m2": 2.93, "found_by": "learned potentials' searches over translations and the number of the wire's atoms, with the lowest forms relaxed in r²SCAN. The orientation and termination were chosen, and the interface was kept sharp."}, "in_the_perfect_crystal": [{"form": "in place of Cu", "r²SCAN": {"site_without_the_guest": {"neighbours": "12 Cu at a mean 2.53 Å", "Voronoi_volume_A3": 11.4}, "guest_off_that_site_A": 0.41, "guest_to_neighbours_A": {"Cu": [2.27, 2.3, 2.31, 2.34, 2.56, 2.56, 2.62, 2.62, 2.81, 2.83, 2.84]}, "guest_Voronoi_volume_A3": 11.7, "largest_move_of_the_host_A": 0.05, "guest_Bader_charge_e": -0.75, "guest_Hirshfeld_moment_muB": 0.0}, "PBEsol": {"guest_Hirshfeld_moment_muB": 0.0}, "RPBE": {"guest_Hirshfeld_moment_muB": 0.0}}, {"form": "interstitial", "r²SCAN": {"nearest_site_of_the_clean_cell_A": 1.54, "guest_to_neighbours_A": {"Cu": [1.92, 1.92, 1.93, 1.93]}, "guest_Voronoi_volume_A3": 9.8, "largest_move_of_the_host_A": 0.38, "guest_Bader_charge_e": -0.76, "guest_Hirshfeld_moment_muB": 0.0, "above_the_lowest_eV": 0.9}}], "at_the_interface": [{"form": "interstitial, 1.4 Å from the plane, towards the Ti", "such_places_per_nm2": 4.52, "r²SCAN": {"nearest_site_of_the_clean_cell_A": 1.72, "guest_to_neighbours_A": {"Ti": [1.96, 1.96, 1.96, 2.03]}, "guest_Voronoi_volume_A3": 11.2, "largest_move_of_the_host_A": 0.24, "guest_Hirshfeld_moment_muB": 0.0, "segregation_energy_eV": -2.42}, "PBEsol": {"guest_Hirshfeld_moment_muB": 0.0}, "RPBE": {"guest_Hirshfeld_moment_muB": 0.0}}, {"form": "interstitial, 1.4 Å from the plane, towards the Ti", "such_places_per_nm2": 4.52, "r²SCAN": {"nearest_site_of_the_clean_cell_A": 1.72, "guest_to_neighbours_A": {"Ti": [1.96, 1.96, 1.96, 2.03]}, "guest_Voronoi_volume_A3": 11.2, "largest_move_of_the_host_A": 0.24, "guest_Hirshfeld_moment_muB": 0.0, "segregation_energy_eV": -2.4}}, {"form": "interstitial, 1.4 Å from the plane, towards the Ti", "such_places_per_nm2": 4.52, "r²SCAN": {"nearest_site_of_the_clean_cell_A": 1.54, "guest_to_neighbours_A": {"Ti": [1.93, 1.93, 1.95, 2.05]}, "guest_Voronoi_volume_A3": 11.0, "largest_move_of_the_host_A": 0.44, "guest_Hirshfeld_moment_muB": 0.0, "segregation_energy_eV": -1.93}}, {"form": "in place of Cu, on the plane", "such_places_per_nm2": 4.52, "r²SCAN": {"site_without_the_guest": {"neighbours": "9 Cu at a mean 2.55 Å and 3 Ti at a mean 2.75 Å", "Voronoi_volume_A3": 12.3}, "guest_off_that_site_A": 1.08, "guest_to_neighbours_A": {"Ti": [2.04, 2.04, 2.04], "Cu": [2.71, 2.71, 2.72, 2.91, 2.92, 2.92]}, "guest_Voronoi_volume_A3": 12.4, "largest_move_of_the_host_A": 0.05, "guest_Hirshfeld_moment_muB": 0.0, "segregation_energy_eV": -1.84}}, {"form": "interstitial, 0.3 Å from the plane, towards the Ti", "such_places_per_nm2": 13.55, "r²SCAN": {"nearest_site_of_the_clean_cell_A": 1.64, "guest_to_neighbours_A": {"Ti": [1.99, 2.0, 2.0], "Cu": [2.09, 2.31]}, "guest_Voronoi_volume_A3": 10.2, "largest_move_of_the_host_A": 0.46, "guest_Hirshfeld_moment_muB": 0.0, "segregation_energy_eV": -1.83}}, {"form": "in place of Cu, 1.1 Å from the plane (the roomiest site)", "such_places_per_nm2": 13.55, "r²SCAN": {"site_without_the_guest": {"neighbours": "9 Cu at a mean 2.54 Å and 1 Ti at a mean 2.49 Å", "Voronoi_volume_A3": 12.5}, "guest_off_that_site_A": 0.44, "guest_to_neighbours_A": {"Ti": [1.9], "Cu": [2.44, 2.46, 2.48, 2.58, 2.59, 2.59, 2.61, 2.62, 2.63]}, "guest_Voronoi_volume_A3": 11.3, "largest_move_of_the_host_A": 0.6, "guest_Hirshfeld_moment_muB": 0.0, "segregation_energy_eV": -0.94}}], "lowest_form": {"segregation_energy_eV": {"r²SCAN": -2.42, "PBEsol": -2.59, "RPBE": -2.26}, "agreement": "The methods agree on the sign. In r²SCAN, PBEsol and RPBE the interface binds the guest. They span 0.33 eV, or 13% of the largest."}, "cohesion": {"method": "The cell is parted between its two materials by 13 Å of vacuum, with a dipole correction, and relaxed. The change in the work of separation is the guest's energy on the faces less that in its lowest form at the interface (Rice and Wang's measure), so a positive one strengthens it and a negative one embrittles it. This is ideal brittle parting, with no plasticity, and it matters only as far as the guest gathers there. r²SCAN relaxed 4 of the potential's forms on the faces. The two materials stay joined at the cell's second interface.", "lab_check": "This sort missed its lab check, of the sign of a guest's effect on adhesion. With the guest in the lowest form that counted on either face, r²SCAN (in some cases r²SCAN+rVV10) had the right sign in 12 of 13 cases where it lowers a measured adhesion, and in 6 of 11 where it raises one (3 of 11 before we found values on oxides' faces unsound, and stopped counting them). With the guest kept on the wire's face those were 9 of 13 and 9 of 11. Most of the measurements are loose, and a bare face can be far more reactive than a real one.", "doubts": ["Some of these results are doubtful; see the notes after them."], "with_the_guest_on_the_face_of_the_wire": {"form": "added, 1.4 Å beyond the outermost plane of the face of Cu", "r²SCAN": {"guest_to_neighbours_A": {"Cu": [2.05, 2.05, 2.06]}, "largest_move_of_the_host_A": 0.11, "guest_Hirshfeld_moment_muB": 0.0, "change_in_work_function_eV": 0.21, "segregation_energy_eV": -2.42}, "PBEsol": {"guest_Hirshfeld_moment_muB": 0.0}, "RPBE": {"guest_Hirshfeld_moment_muB": 0.0}, "change_in_work_of_separation_eV_per_guest": {"r²SCAN": 0.0, "PBEsol": 0.12, "RPBE": 0.05}, "at_this_coverage": {"r²SCAN": {"J_m2": 0.0, "percent_of_the_clean_work": 0.0}}, "agreement": "In PBEsol it raises the work of this parting, which isn't the easiest. In r²SCAN and RPBE the value is within 0.05 eV of zero. They span 0.12 eV, or 100% of the largest."}, "with_the_guest_on_the_face_of_the_other_material": {"form": "added, 1.3 Å beyond the outermost plane of the face of Ti", "r²SCAN": {"guest_to_neighbours_A": {"Ti": [2.08, 2.08, 2.08]}, "largest_move_of_the_host_A": 0.07, "guest_Hirshfeld_moment_muB": 0.06, "change_in_work_function_eV": -0.04, "segregation_energy_eV": -4.94}, "PBEsol": {"guest_Hirshfeld_moment_muB": 0.01}, "RPBE": {"guest_Hirshfeld_moment_muB": 0.04}, "change_in_work_of_separation_eV_per_guest": {"r²SCAN": -2.52, "PBEsol": -2.57, "RPBE": -2.46}, "at_this_coverage": {"r²SCAN": {"J_m2": -0.61, "percent_of_the_clean_work": -18.0}}, "agreement": "The methods agree on the sign. In r²SCAN, PBEsol and RPBE it lowers the work of separation of the interface. They span 0.11 eV, or 4% of the largest."}, "notes_on_the_results": {"doubts": ["In r²SCAN, PBEsol and RPBE, on the faces, the cell without the guest is magnetic, and the guest can change its moments.", "The clean Cu parts more easily within itself, so this isn't where the joint would break, and its own atoms may also gain by staying on the other face."]}}, "structure": {"about": "The lowest form at the interface, relaxed in r²SCAN, in Å, from the guest outwards. The interface is normal to z.", "cell": [[7.585, 4.379, 0.0], [-7.585, 4.379, 0.0], [0.0, 0.0, 23.902]], "atoms": "F 0.00 0.00 0.00; Ti 0.98 -1.67 -0.29; Ti -1.94 -0.01 -0.29; Ti 0.95 1.69 -0.29; Ti 0.00 0.01 2.03; Cu -0.08 -1.47 -2.61; Cu -1.23 0.82 -2.60; Cu 1.33 0.68 -2.61; Ti -1.63 2.95 -0.22; Ti 3.37 -0.06 -0.22; Ti -1.74 -2.89 -0.22; Ti 2.54 1.46 2.04; Ti -0.02 -2.93 2.03; Ti 2.52 -1.47 2.06; Ti -2.53 -1.45 2.06; Ti -2.54 1.48 2.03; Ti 0.01 2.92 2.06; Cu -2.50 -1.45 -2.46; Cu 2.53 -1.43 -2.46; Cu -0.01 2.91 -2.47; Ti -4.16 -1.51 -0.25; Ti -4.20 1.53 -0.25; Cu 1.33 -3.55 -2.53; Cu -3.73 0.64 -2.54; Cu 2.43 2.94 -2.54; Cu 3.85 0.85 -2.51; Ti 0.84 -1.44 4.42; Ti -1.67 -0.01 4.42; Ti 0.83 1.45 4.43; Cu -1.28 -0.71 -4.63; Cu 1.27 -0.74 -4.63; Cu 0.03 1.48 -4.63; Ti -5.06 0.00 1.92; Ti 5.05 0.00 2.00; Cu 0.01 -2.93 -4.63; Cu -2.54 1.48 -4.63; Cu 2.55 1.48 -4.63; Ti -1.70 -2.92 4.43; Ti -1.67 2.93 4.43; Ti 3.38 -0.02 4.43; Cu 4.95 -1.45 -2.51; Cu -2.50 -2.91 -4.60; Cu 3.78 -0.70 -4.60; Cu -1.27 3.63 -4.60; Cu -3.79 -0.74 -4.61; Cu 2.55 -2.90 -4.61; Ti -4.21 -1.44 4.41; Ti -4.23 1.46 4.41; Ti 0.00 0.00 6.65; Cu 0.00 0.01 -6.68; Ti -6.81 -0.02 -0.25; Cu 6.40 0.64 -2.52; Cu -1.26 -2.18 -6.68; Cu -1.26 2.20 -6.68; Cu 2.53 0.01 -6.68; Cu -2.53 0.01 -6.68; Cu 1.27 -2.19 -6.68; Cu 1.28 2.20 -6.68; Ti 0.00 -2.92 6.65; Ti 2.53 1.46 6.65; Ti -2.53 1.46 6.65; Ti 2.53 -1.46 6.67; Ti -2.53 -1.46 6.67; Ti 0.00 2.92 6.67; Cu -6.33 -0.71 -4.61; Cu -3.78 -2.18 -6.68; Cu 3.79 -2.17 -6.68; Cu 0.00 4.38 -6.68; Ti -6.73 -0.01 4.41; Ti 5.05 0.00 6.65; Ti -5.06 0.00 6.65; Cu -5.05 0.01 -6.67; Cu 5.06 0.01 -6.66; Cu 0.00 -1.45 -8.74; Cu -1.26 0.74 -8.74; Cu 1.27 0.74 -8.74; Cu -0.01 -1.46 8.90; Cu 1.27 0.73 8.90; Cu -1.27 0.74 8.90; Cu -2.52 -1.45 -8.74; Cu 2.53 -1.45 -8.74; Cu 0.00 2.92 -8.74; Cu -1.26 -3.64 -8.73; Cu 1.27 -3.64 -8.73; Cu -3.79 0.74 -8.73; Cu 3.80 0.74 -8.73; Cu 2.53 -1.46 9.11; Cu -2.53 -1.46 9.11; Cu 0.00 2.92 9.11; Cu 1.26 -3.64 8.90; Cu 2.52 2.92 8.90; Cu -3.79 0.73 8.90; Cu -1.26 -3.65 8.90; Cu 3.79 0.74 8.90; Cu -5.05 -1.45 -8.73; Cu 5.06 -1.45 -8.73; Cu 5.05 -1.46 8.90; Cu -1.26 -0.72 -10.80; Cu 1.26 -0.72 -10.80; Cu 0.00 1.46 -10.80; Cu 0.00 0.01 11.02; Cu 0.00 -2.91 -10.78; Cu -2.53 1.47 -10.78; Cu 2.53 1.47 -10.78; Cu -1.25 -2.19 11.06; Cu 1.25 -2.19 11.06; Cu -2.53 0.03 11.06; Cu 2.53 0.03 11.06; Cu 1.28 2.18 11.06; Cu -1.28 2.19 11.06; Cu -2.53 -2.92 -10.80; Cu 2.53 -2.92 -10.80; Cu -3.79 -0.72 -10.80; Cu 3.79 -0.72 -10.80; Cu 0.00 -4.35 11.06; Cu -3.78 2.18 11.06; Cu 3.77 2.19 11.06; Cu 5.06 0.01 11.02; Cu -5.06 0.01 11.02; Cu -6.32 -0.72 -10.80; Cu 6.32 -0.72 -10.80"}, "run_times": ["relaxations with the learned potential PET-MAD, which propose the guest's sites, 4 runs (108 to 120 atoms): 94 to 348 s each on 16 vCPUs (AMD EPYC, Intel Xeon).", "r²SCAN relaxation, 15 runs (108 to 121 atoms): 110 to 1,579 s each on 8 vCPUs (AMD EPYC, Intel Xeon).", "r²SCAN single point, with a search for lower electronic states, in the DFT code, 12 runs (108 to 121 atoms): 37 to 165 s each on one H100.", "r²SCAN single point, with a search for lower electronic states, in the DFT code (109 atoms): 39 s on one H200.", "PBEsol stresses of the perfect crystal, for its lattice, in the DFT code (1 atoms): 4 s on 16 vCPUs (AMD EPYC).", "PBEsol single point, with a search for lower electronic states, in the DFT code, 8 runs (108 to 121 atoms): 25 to 108 s each on one H100.", "RPBE stresses of the perfect crystal, for its lattice, in the DFT code (1 atoms): 5 s on 16 vCPUs (AMD EPYC).", "RPBE single point, with a search for lower electronic states, in the DFT code, 8 runs (108 to 121 atoms): 25 to 94 s each on one H100.", "r²SCAN single point, with a search for lower electronic states, in the DFT code (120 atoms): 2,051 s on 16 vCPUs (Intel Xeon).", "r²SCAN relaxation, 6 runs (120 to 121 atoms): 26 to 47 s each on one H100."]}